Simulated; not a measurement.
{"material": "amorphous SiO₂/largely crystalline HfO₂ with an oxide layer of 75% Zr and 25% Pm", "family": "dipole layers between amorphous silica and largely crystalline hafnia", "design": {"dopant": "Zr", "codopant": "Pm", "share": 25}, "added_cations_1e14_per_cm2": {"Pm": 1.81, "Zr": 5.44}, "method": "Learned potentials made this structure. NEP89 quenched the two films, and PET-MAD relaxed them, and then, with every mass set to 25 u, melted the middle of the stack at 5000 K, held it at 3200 K for 4.5 ps, cooled it to 1400 K in 9 ps and then to 100 K, and relaxed it. r²SCAN in our DFT code at 500 eV (PAW, Γ point, dipole correction) then relaxed it for up to 12 steps, towards 0.12 eV/Å. Atoms tagged 0 stayed where the potentials put them, and those tagged 2 moved as one body. The undoped stacks' and crystalline oxides' values were calculated beforehand in our DFT code, with the same PAW files. A threshold shift is the vacuum step of a blank, which is the same stack with a layer of HfO₂, less this stack's. The learned potential is poor for open 4f shells, so it melted La in place of Pm, and only the DFT relaxation tells the two apart. There Pm is trivalent, with its 4f electrons held in the core, so their levels are left out of the gap.", "check_against_measurements": "This method missed its check: for six elements, differences between mean shifts were 0.32 V off, where 0.25 was allowed and predicting no change gives 0.44. That supports a large change's direction, and not its size. The other quantities are unchecked. No measured shift was compared for Pm. No measured shift was compared for Zr.", "limits": "There is no silicon channel, gate metal or fixed charge, and the layer was put at the interface by hand. The potentials have no explicit long-range electrostatics. PET-MAD's energies favour large dipoles more than r²SCAN's do, so it probably exaggerates differences between layers. The slab's free faces can set its gap. The melt's height is fixed by an assumed volume for each oxide, which the added thickness mostly repeats.", "note": "This is one small glass. Its step scatters from glass to glass by 0.6 to 1.2 V, depending on the layer, so only the mean of many is a prediction. A state's shares are as our DFT code divides it among the atoms, and another division would give other shares.", "caution": "Some of these results are doubtful; see the notes after them.", "zero_of_the_shifts": "The blank only adds HfO₂ to HfO₂, which should shift nothing, yet its vacuum step lies 0.26 ± 0.05 V from that of the stack with no layer, for an unknown cause. So the zero of these shifts is unsure by about that much, and those from the blank were mostly more negative than the measured ones. This layer's mean shift is negative from the blank and positive from the stack with no layer, so the calculation doesn't show which way it moves a threshold.", "threshold_shift_of_all_cells_V": {"mean": -0.224, "standard_error": 0.069, "cells": 126, "mean_from_the_stack_with_no_layer": 0.037}, "r2SCAN": {"vacuum_step_hafnia_less_silica_eV": -0.237, "slab_gap_eV": 3.822, "highest_filled_state_shares": {"O": 0.96, "Si": 0.0, "Hf": 0.04, "Zr": 0.0, "Pm": 0.0}, "lowest_empty_state_shares": {"O": 0.4, "Si": 0.01, "Hf": 0.25, "Zr": 0.32, "Pm": 0.01}, "threshold_shift_V": -1.352, "largest_force_left_eV_per_angstrom": 0.102, "dopants": {"Pm": {"effective_coordination_number": 5.43, "oxygen_bond_angstrom": 2.379, "share_of_its_oxygens_on_Si": 0.38, "share_of_its_oxygens_on_Hf": 0.62}, "Zr": {"effective_coordination_number": 5.37, "oxygen_bond_angstrom": 2.081, "share_of_its_oxygens_on_Si": 0.55, "share_of_its_oxygens_on_Hf": 0.45}}, "Si_O_Si_bridges": 37, "oxygens_on_one_Si": 21, "O_O_bonds": 0}, "structure_from_the_learned_potentials": {"cell_angstrom": [10.5, 10.5, 29.0], "elements": "O Si O O Si O O O O O O O Si Si O O Si Si O O Si O O O O O O Si Si O Si Si O Si Si Si O Si O O O Si Si O O O O O Si Si O O Si Si O O O O O O Si O O O O Si O O O O Si O O O O Hf O O Hf O O O O O O O Hf O O O O O O Hf O O O O Hf O O O Hf Hf O O Hf Hf O O O O O O O O Hf O Hf O Hf Hf O Hf O Hf O Hf O Hf Hf O Hf O O Hf O Hf Hf O O Hf O Hf O Zr O O O Pm O Zr Zr Zr O O O Zr O Pm O O O Zr O O O", "tags": "11101010001001110000010010011111101100010101111100010010000101001011001012222211221111222121212211221211112221111112122212222121211121212221121111111111111111111111111", "positions_angstrom": [[3.658, 4.808, 10.546], [7.899, 6.214, 17.308], [10.219, 1.216, 10.464], [10.174, 3.996, 5.088], [8.226, 2.592, 13.339], [6.128, 1.006, 5.566], [4.227, 9.726, 10.224], [4.032, 7.667, 8.189], [0.287, 7.834, 7.404], [8.171, 8.088, 7.753], [3.446, 1.582, 11.542], [9.475, 1.37, 5.479], [5.433, 10.312, 6.46], [3.059, 4.096, 9.287], [9.634, 9.106, 9.729], [8.309, 10.186, 11.654], [9.619, 8.668, 8.154], [2.504, 10.096, 6.722], [2.319, 4.42, 5.466], [2.261, 8.677, 5.92], [0.765, 8.012, 5.859], [6.874, 7.0, 9.8], [1.303, 0.606, 6.349], [10.314, 9.224, 5.249], [6.333, 8.084, 12.234], [5.412, 8.695, 6.143], [7.575, 3.194, 5.39], [3.588, 4.031, 14.644], [4.637, 0.623, 10.991], [5.512, 1.547, 9.946], [7.034, 6.919, 11.406], [9.06, 0.07, 10.29], [9.98, 3.92, 9.707], [4.936, 7.294, 6.885], [5.966, 4.834, 13.241], [9.983, 2.774, 10.893], [6.409, 2.52, 7.692], [6.594, 1.3, 8.753], [6.242, 6.45, 7.332], [2.039, 3.031, 9.763], [8.523, 5.543, 8.312], [9.517, 7.461, 12.985], [10.264, 0.127, 6.133], [8.022, 0.921, 9.342], [0.59, 3.164, 12.028], [8.111, 7.527, 16.404], [8.623, 6.979, 11.728], [4.369, 3.161, 15.698], [9.132, 2.937, 5.796], [0.816, 5.0, 5.72], [6.099, 10.469, 7.943], [8.822, 8.618, 13.938], [6.217, 2.586, 6.067], [9.75, 4.507, 8.186], [3.243, 5.531, 15.19], [9.269, 3.171, 7.4], [0.504, 5.069, 7.318], [4.152, 6.164, 6.009], [0.719, 6.55, 5.156], [2.424, 7.827, 10.146], [3.755, 4.588, 6.239], [9.209, 5.937, 18.313], [2.544, 9.824, 8.314], [3.454, 4.271, 7.803], [0.536, 10.219, 15.619], [7.463, 6.754, 8.325], [5.827, 5.893, 14.431], [7.614, 1.223, 13.941], [3.888, 0.28, 6.319], [4.923, 3.544, 5.741], [3.355, 8.762, 9.236], [9.679, 10.195, 7.596], [10.28, 9.522, 18.005], [2.813, 2.416, 21.892], [0.087, 2.407, 22.087], [4.217, 7.657, 22.382], [2.845, 0.658, 23.843], [8.097, 0.659, 23.843], [6.131, 2.426, 19.953], [4.97, 9.312, 18.311], [0.081, 5.904, 22.091], [8.091, 4.158, 23.858], [8.204, 10.299, 16.51], [6.933, 4.32, 19.601], [9.836, 2.199, 17.778], [1.416, 7.361, 18.644], [9.464, 4.154, 22.382], [2.841, 4.156, 23.853], [0.406, 0.652, 23.902], [0.632, 7.551, 16.133], [2.805, 5.901, 21.895], [1.753, 5.354, 12.528], [8.055, 5.902, 21.897], [0.195, 6.022, 19.72], [8.064, 2.418, 21.897], [0.088, 9.402, 22.083], [7.463, 2.216, 18.3], [5.087, 7.605, 20.336], [1.555, 2.406, 23.474], [8.094, 7.655, 23.848], [0.871, 4.598, 15.907], [5.653, 7.662, 23.912], [3.954, 0.67, 18.068], [8.771, 3.778, 18.51], [9.756, 4.241, 20.208], [3.92, 5.4, 18.144], [4.217, 4.158, 22.382], [6.806, 2.41, 23.479], [5.334, 9.406, 22.09], [3.279, 7.754, 16.403], [1.422, 4.778, 18.571], [6.989, 3.654, 13.695], [7.168, 0.697, 20.11], [4.47, 4.094, 20.346], [6.498, 6.632, 18.021], [0.403, 7.655, 23.907], [4.482, 7.347, 14.797], [5.657, 0.658, 23.905], [9.469, 7.653, 22.379], [5.65, 4.158, 23.911], [0.657, 9.337, 19.821], [4.223, 0.66, 22.378], [2.842, 7.655, 23.85], [6.801, 5.907, 23.482], [5.338, 2.411, 22.089], [8.675, 0.459, 18.58], [5.33, 5.91, 22.096], [5.997, 9.482, 20.025], [2.812, 9.405, 21.894], [5.435, 5.825, 19.496], [9.568, 8.888, 15.844], [4.646, 0.655, 20.199], [1.554, 9.402, 23.474], [7.811, 4.647, 16.815], [8.064, 9.405, 21.895], [3.126, 3.722, 18.909], [0.4, 4.154, 23.908], [9.474, 0.654, 22.377], [6.804, 9.407, 23.476], [2.315, 9.938, 18.83], [5.646, 0.56, 16.762], [1.55, 5.902, 23.478], [7.528, 9.191, 18.724], [6.472, 9.223, 16.908], [9.942, 7.759, 20.332], [1.937, 6.091, 16.903], [2.364, 2.104, 18.12], [4.428, 4.142, 13.173], [9.501, 3.035, 14.268], [6.51, 2.506, 16.058], [4.853, 2.552, 18.374], [6.998, 9.808, 13.091], [2.123, 7.222, 11.994], [0.383, 4.515, 13.951], [0.432, 8.043, 12.483], [5.503, 0.254, 12.288], [2.937, 0.231, 16.385], [2.635, 3.354, 11.848], [5.882, 8.798, 14.994], [1.065, 1.947, 16.204], [9.764, 6.117, 13.86], [6.41, 5.465, 11.842], [2.261, 3.236, 14.062], [1.85, 9.17, 16.948], [9.926, 0.4, 20.175], [3.463, 7.848, 13.252], [8.575, 2.796, 11.762]]}, "structure_after_r2SCAN": {"cell_angstrom": [10.5, 10.5, 29.0], "elements": "O Si O O Si O O O O O O O Si Si O O Si Si O O Si O O O O O O Si Si O Si Si O Si Si Si O Si O O O Si Si O O O O O Si Si O O Si Si O O O O O O Si O O O O Si O O O O Si O O O O Hf O O Hf O O O O O O O Hf O O O O O O Hf O O O O Hf O O O Hf Hf O O Hf Hf O O O O O O O O Hf O Hf O Hf Hf O Hf O Hf O Hf O Hf Hf O Hf O O Hf O Hf Hf O O Hf O Hf O Zr O O O Pm O Zr Zr Zr O O O Zr O Pm O O O Zr O O O", "tags": "11101010001001110000010010011111101100010101111100010010000101001011001012222211221111222121212211221211112221111112122212222121211121212221121111111111111111111111111", "positions_angstrom": [[3.804, 4.714, 10.542], [8.377, 6.125, 17.186], [10.302, 1.224, 10.358], [10.174, 3.996, 5.088], [8.444, 2.51, 13.367], [6.128, 1.006, 5.566], [4.263, 9.68, 10.216], [4.032, 7.667, 8.189], [0.287, 7.834, 7.404], [8.171, 8.088, 7.753], [3.556, 1.461, 11.647], [9.475, 1.37, 5.479], [5.433, 10.312, 6.46], [3.19, 3.991, 9.297], [9.662, 9.112, 9.716], [8.457, 10.218, 11.662], [9.619, 8.668, 8.154], [2.504, 10.096, 6.722], [2.319, 4.42, 5.466], [2.261, 8.677, 5.92], [0.765, 8.012, 5.859], [6.921, 6.986, 9.816], [1.303, 0.606, 6.349], [10.314, 9.224, 5.249], [6.559, 7.979, 12.282], [5.412, 8.695, 6.143], [7.575, 3.194, 5.39], [3.86, 3.958, 14.597], [4.729, 0.537, 11.015], [5.513, 1.53, 9.947], [7.229, 6.841, 11.399], [9.119, 0.093, 10.26], [10.072, 3.93, 9.697], [4.936, 7.294, 6.885], [6.225, 4.74, 13.225], [10.119, 2.761, 10.87], [6.409, 2.52, 7.692], [6.594, 1.3, 8.753], [6.242, 6.45, 7.332], [2.215, 2.89, 9.776], [8.523, 5.543, 8.312], [9.719, 7.362, 12.915], [10.264, 0.127, 6.133], [8.025, 0.92, 9.344], [0.759, 3.116, 11.985], [8.57, 7.438, 16.276], [8.838, 6.927, 11.627], [4.648, 3.114, 15.67], [9.132, 2.937, 5.796], [0.816, 5.0, 5.72], [6.099, 10.469, 7.943], [9.067, 8.56, 13.837], [6.217, 2.586, 6.067], [9.75, 4.507, 8.186], [3.534, 5.472, 15.094], [9.269, 3.171, 7.4], [0.504, 5.069, 7.318], [4.152, 6.164, 6.009], [0.719, 6.55, 5.156], [2.449, 7.778, 10.127], [3.755, 4.588, 6.239], [9.708, 5.835, 18.155], [2.544, 9.824, 8.314], [3.454, 4.271, 7.803], [0.942, 10.189, 15.497], [7.463, 6.754, 8.325], [6.109, 5.83, 14.383], [7.798, 1.158, 13.973], [3.888, 0.28, 6.319], [4.923, 3.544, 5.741], [3.353, 8.752, 9.234], [9.679, 10.195, 7.596], [10.748, 9.429, 17.877], [3.323, 2.317, 21.761], [0.597, 2.309, 21.956], [4.727, 7.558, 22.251], [3.355, 0.56, 23.712], [8.606, 0.56, 23.713], [6.636, 2.326, 19.83], [5.432, 9.219, 18.182], [0.591, 5.805, 21.96], [8.601, 4.059, 23.727], [8.656, 10.202, 16.4], [7.436, 4.213, 19.467], [10.345, 2.088, 17.632], [1.857, 7.308, 18.52], [9.974, 4.056, 22.252], [3.351, 4.057, 23.722], [0.916, 0.554, 23.771], [1.045, 7.496, 15.992], [3.314, 5.803, 21.764], [1.976, 5.254, 12.565], [8.564, 5.803, 21.766], [0.65, 5.914, 19.615], [8.573, 2.319, 21.766], [0.597, 9.303, 21.952], [7.957, 2.126, 18.148], [5.578, 7.518, 20.208], [2.064, 2.308, 23.344], [8.603, 7.556, 23.717], [1.167, 4.532, 15.881], [6.162, 7.563, 23.781], [4.422, 0.58, 17.925], [9.275, 3.676, 18.341], [10.234, 4.138, 20.063], [4.462, 5.331, 18.02], [4.727, 4.06, 22.251], [7.315, 2.311, 23.348], [5.843, 9.308, 21.96], [3.665, 7.69, 16.316], [1.938, 4.735, 18.49], [7.221, 3.573, 13.76], [7.664, 0.608, 19.979], [4.962, 3.984, 20.209], [7.012, 6.553, 17.952], [0.912, 7.557, 23.776], [4.793, 7.302, 14.692], [6.167, 0.56, 23.774], [9.979, 7.554, 22.248], [6.16, 4.059, 23.78], [1.136, 9.237, 19.7], [4.732, 0.561, 22.248], [3.351, 7.556, 23.719], [7.311, 5.808, 23.352], [5.848, 2.312, 21.959], [9.164, 0.368, 18.446], [5.84, 5.811, 21.965], [6.474, 9.391, 19.894], [3.321, 9.307, 21.763], [5.946, 5.727, 19.404], [9.985, 8.842, 15.684], [5.139, 0.581, 20.057], [2.063, 9.304, 23.344], [8.246, 4.556, 16.69], [8.573, 9.307, 21.764], [3.649, 3.663, 18.741], [0.909, 4.055, 23.778], [9.984, 0.556, 22.246], [7.313, 9.308, 23.346], [2.776, 9.869, 18.697], [6.101, 0.486, 16.631], [2.059, 5.803, 23.348], [7.995, 9.102, 18.6], [6.926, 9.147, 16.8], [10.421, 7.659, 20.207], [2.31, 6.054, 16.82], [2.856, 2.048, 17.966], [4.688, 4.053, 13.128], [9.742, 2.932, 14.258], [6.783, 2.527, 16.093], [5.374, 2.47, 18.209], [7.186, 9.757, 13.114], [2.347, 7.112, 11.982], [0.584, 4.441, 13.983], [0.666, 7.928, 12.486], [5.675, 0.127, 12.239], [3.364, 0.159, 16.252], [2.801, 3.259, 11.865], [6.207, 8.73, 14.922], [1.564, 1.832, 16.127], [9.92, 6.009, 13.792], [6.682, 5.348, 11.814], [2.515, 3.134, 14.069], [2.247, 9.121, 16.832], [10.412, 0.304, 20.045], [3.727, 7.78, 13.169], [8.74, 2.753, 11.782]]}, "notes_on_the_results": {"known_limit": "Where our DFT code holds a lanthanide's 4f shell in the core, it uses pslibrary's PAW files with an added f projector. That projector was set by agreement with VASP, so a repeat in VASP isn't wholly independent. "}, "run_times": ["melt and quench of 2 cells with the learned potential PET-MAD, 64 runs (167 atoms): 2,367 to 5,759 s each on 4 vCPUs (AMD EPYC, Intel Xeon).", "r²SCAN relaxation in our DFT code, 127 runs (167 atoms): 127 to 958 s each on 16 vCPUs (AMD EPYC, Intel Xeon).", "HSE06 single point in our DFT code, 4 runs (167 atoms): 510 to 1,216 s each on 16 vCPUs (AMD EPYC, Intel Xeon)."]}